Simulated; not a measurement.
{"material": "amorphous SiO₂/largely crystalline HfO₂ with an oxide layer of 50% Mo and 50% Zr", "family": "dipole layers between amorphous silica and largely crystalline hafnia", "design": {"dopant": "Zr", "codopant": "Mo", "share": 50}, "added_cations_1e14_per_cm2": {"Mo": 3.63, "Zr": 3.63}, "method": "Learned potentials made this structure. NEP89 quenched the two films, and PET-MAD relaxed them, and then, with every mass set to 25 u, melted the middle of the stack at 5000 K, held it at 3200 K for 4.5 ps, cooled it to 1400 K in 9 ps and then to 100 K, and relaxed it. r²SCAN at 500 eV (PAW, Γ point, dipole correction) then relaxed it for up to 12 steps, towards 0.12 eV/Å. Atoms tagged 0 stayed where the potentials put them, and those tagged 2 moved as one body. The undoped stacks' and crystalline oxides' values were calculated beforehand in the DFT code, with the same PAW files. A threshold shift is the vacuum step of a blank, which is the same stack with a layer of HfO₂, less this stack's.", "check_against_measurements": "This method missed its check: for six elements, differences between mean shifts were 0.32 V off, where 0.25 was allowed and predicting no change gives 0.44. That supports a large change's direction, and not its size. The other quantities are unchecked. No measured shift was compared for Mo. No measured shift was compared for Zr.", "limits": "There is no silicon channel, gate metal or fixed charge, and the layer was put at the interface by hand. The potentials have no explicit long-range electrostatics. PET-MAD's energies favour large dipoles more than r²SCAN's do, so it probably exaggerates differences between layers. The slab's free faces can set its gap. The melt's height is fixed by an assumed volume for each oxide, which the added thickness mostly repeats.", "note": "This is one small glass. Its step scatters from glass to glass by 0.6 to 1.2 V, depending on the layer, so only the mean of many is a prediction. A state's shares are as the DFT code divides it among the atoms, and another division would give other shares.", "zero_of_the_shifts": "The blank only adds HfO₂ to HfO₂, which should shift nothing, yet its vacuum step lies 0.26 ± 0.05 V from that of the stack with no layer, for an unknown cause. So the zero of these shifts is unsure by about that much, and those from the blank were mostly more negative than the measured ones. This layer's mean shift is negative from the blank and positive from the stack with no layer, so the calculation doesn't show which way it moves a threshold.", "threshold_shift_of_all_cells_V": {"mean": -0.153, "standard_error": 0.071, "cells": 123, "mean_from_the_stack_with_no_layer": 0.115}, "r2SCAN": {"vacuum_step_hafnia_less_silica_eV": -1.316, "slab_gap_eV": 2.861, "highest_filled_state_shares": {"O": 0.95, "Si": 0.0, "Hf": 0.03, "Mo": 0.01, "Zr": 0.01}, "lowest_empty_state_shares": {"O": 0.38, "Si": 0.0, "Hf": 0.01, "Mo": 0.56, "Zr": 0.05}, "threshold_shift_V": -0.361, "largest_force_left_eV_per_angstrom": 0.09, "dopants": {"Mo": {"effective_coordination_number": 4.16, "oxygen_bond_angstrom": 1.808, "share_of_its_oxygens_on_Si": 0.11, "share_of_its_oxygens_on_Hf": 0.39}, "Zr": {"effective_coordination_number": 5.72, "oxygen_bond_angstrom": 2.114, "share_of_its_oxygens_on_Si": 0.0, "share_of_its_oxygens_on_Hf": 0.68}}, "Si_O_Si_bridges": 47, "oxygens_on_one_Si": 2, "O_O_bonds": 0}, "structure_from_the_learned_potentials": {"cell_angstrom": [10.5, 10.5, 30.0], "elements": "O O O O Si O O Si Si Si O O Si O O O O Si Si O O O O O Si Si O Si O O O O O Si Si Si O Si Si Si Si O O O O O O Si O O O O O O O O O O Si Si Si O O Si O O Si O O O Si O O O Hf O O Hf O O O Hf O O Hf O Hf Hf O O O O Hf Hf Hf O O O Hf Hf O O O O O O O Hf Hf Hf Hf O O Hf Hf O O O O Hf O O Hf Hf O Hf O Hf O O O Hf O O O O O O Hf O O O O O O O Mo O Mo O O O O O O Mo Zr Mo O O O O Zr O O O O Zr O O O Zr", "tags": "0100101111100111011011101001101010000000011100100110101000010000011011102121121212222122211211122112222222111111122211111211211212121212222212111111111111111111111111111111", "positions_angstrom": [[6.782, 2.084, 7.412], [9.474, 8.408, 10.454], [2.41, 1.189, 8.21], [6.141, 0.869, 5.173], [1.237, 6.358, 11.866], [6.708, 7.78, 6.441], [5.363, 7.418, 12.176], [0.04, 2.098, 10.798], [10.187, 5.112, 9.678], [6.557, 8.429, 11.728], [2.727, 3.107, 12.22], [4.824, 8.987, 5.293], [7.979, 6.825, 6.859], [5.105, 2.111, 11.895], [4.596, 6.125, 9.916], [0.864, 6.012, 10.336], [10.348, 5.186, 8.094], [2.448, 0.43, 9.644], [8.406, 7.399, 9.754], [9.706, 1.882, 7.815], [1.414, 1.312, 10.501], [7.978, 8.292, 12.559], [8.78, 5.842, 10.133], [5.014, 4.557, 7.609], [5.263, 0.725, 11.038], [10.426, 5.354, 6.479], [1.465, 5.712, 6.027], [1.343, 3.488, 12.937], [2.074, 9.389, 9.285], [2.702, 5.34, 8.305], [10.304, 3.568, 10.141], [10.083, 3.88, 5.922], [0.172, 2.474, 12.403], [9.359, 0.531, 8.649], [7.016, 2.098, 5.799], [4.957, 0.007, 5.901], [5.346, 5.989, 5.351], [6.513, 0.741, 8.269], [1.21, 9.049, 7.933], [5.143, 7.518, 5.961], [9.977, 2.309, 6.268], [6.942, 7.907, 10.225], [1.853, 0.581, 13.784], [0.939, 5.012, 12.705], [9.336, 6.486, 5.984], [7.905, 10.429, 8.288], [3.8, 0.321, 10.498], [2.366, 6.455, 7.178], [0.948, 1.643, 5.933], [5.986, 9.963, 11.768], [6.139, 1.146, 9.758], [7.331, 5.355, 7.048], [0.205, 7.436, 12.507], [8.602, 1.874, 5.459], [4.018, 3.6, 9.923], [1.222, 7.476, 7.723], [6.362, 3.542, 5.399], [3.753, 7.246, 6.824], [2.174, 0.802, 6.613], [4.369, 6.31, 11.536], [5.979, 4.816, 6.329], [10.334, 9.829, 8.208], [5.356, 10.391, 7.498], [4.13, 4.898, 8.926], [1.809, 9.721, 6.585], [2.823, 6.733, 11.903], [4.169, 3.402, 11.552], [3.577, 0.885, 5.793], [9.413, 1.074, 10.203], [4.688, 4.822, 12.153], [9.546, 8.5, 12.074], [8.545, 7.534, 8.179], [7.68, 5.528, 23.001], [2.273, 3.207, 16.981], [2.428, 6.647, 23.298], [0.63, 1.194, 15.852], [2.658, 4.108, 20.464], [9.43, 1.395, 23.299], [9.443, 1.662, 21.118], [7.678, 8.054, 22.809], [7.702, 6.865, 19.239], [4.178, 4.063, 24.398], [4.17, 2.807, 22.815], [5.929, 8.02, 24.76], [2.428, 1.398, 23.299], [1.58, 3.406, 14.563], [5.93, 6.646, 23.292], [4.178, 9.312, 24.396], [2.431, 5.213, 24.827], [0.616, 1.652, 19.173], [9.467, 6.904, 21.163], [0.675, 8.053, 22.811], [7.644, 8.27, 20.709], [9.416, 0.345, 19.416], [4.208, 2.837, 20.761], [5.932, 5.212, 24.821], [0.677, 2.804, 22.816], [4.174, 9.455, 19.013], [9.14, 1.818, 16.208], [5.93, 1.396, 23.297], [9.429, 2.768, 24.769], [2.426, 8.02, 24.767], [5.929, 10.46, 24.824], [2.43, 10.462, 24.825], [4.178, 0.281, 23.005], [7.678, 2.804, 22.813], [7.653, 1.602, 19.271], [9.372, 5.569, 19.638], [7.663, 3.006, 20.68], [0.652, 3.0, 20.662], [4.181, 8.182, 20.642], [9.142, 1.064, 14.397], [5.888, 9.394, 20.869], [0.678, 9.309, 24.396], [7.679, 9.308, 24.394], [9.43, 10.458, 24.826], [6.011, 0.013, 17.39], [0.335, 9.068, 15.193], [5.936, 6.873, 21.119], [5.959, 0.34, 19.377], [9.409, 9.425, 20.92], [7.68, 0.279, 23.007], [6.067, 5.651, 19.306], [4.267, 9.357, 16.877], [9.428, 8.017, 24.764], [0.655, 8.342, 20.651], [1.985, 5.672, 17.286], [7.68, 4.062, 24.394], [9.396, 4.165, 21.083], [9.428, 5.211, 24.823], [2.442, 9.393, 20.843], [0.68, 4.06, 24.4], [2.38, 1.659, 21.139], [5.928, 2.771, 24.765], [5.376, 4.517, 17.694], [0.68, 0.277, 23.006], [0.681, 5.526, 23.007], [2.428, 2.771, 24.771], [9.431, 6.645, 23.294], [4.17, 8.056, 22.811], [7.799, 4.392, 19.124], [4.178, 5.53, 23.006], [5.966, 1.661, 21.201], [2.298, 6.888, 21.061], [0.641, 9.648, 19.041], [6.065, 4.956, 15.015], [5.79, 3.719, 16.114], [2.837, 0.41, 17.362], [7.563, 9.051, 16.942], [0.53, 4.472, 19.219], [10.059, 3.65, 16.686], [0.528, 7.011, 18.985], [7.323, 2.759, 16.225], [4.022, 10.372, 15.228], [9.077, 8.036, 17.09], [1.133, 4.322, 16.212], [2.274, 5.71, 19.326], [0.232, 0.067, 14.282], [7.606, 9.519, 15.331], [4.446, 2.719, 15.486], [2.554, 8.221, 16.835], [0.481, 5.963, 15.51], [2.804, 1.377, 15.612], [6.044, 8.03, 17.0], [5.764, 4.154, 20.609], [10.104, 9.913, 12.617], [4.18, 6.59, 19.239], [0.749, 7.552, 16.797], [4.247, 1.567, 19.261], [7.689, 9.531, 19.088], [8.949, 0.289, 17.358], [2.359, 0.37, 19.348]]}, "structure_after_r2SCAN": {"cell_angstrom": [10.5, 10.5, 30.0], "elements": "O O O O Si O O Si Si Si O O Si O O O O Si Si O O O O O Si Si O Si O O O O O Si Si Si O Si Si Si Si O O O O O O Si O O O O O O O O O O Si Si Si O O Si O O Si O O O Si O O O Hf O O Hf O O O Hf O O Hf O Hf Hf O O O O Hf Hf Hf O O O Hf Hf O O O O O O O Hf Hf Hf Hf O O Hf Hf O O O O Hf O O Hf Hf O Hf O Hf O O O Hf O O O O O O Hf O O O O O O O Mo O Mo O O O O O O Mo Zr Mo O O O O Zr O O O O Zr O O O Zr", "tags": "0100101111100111011011101001101010000000011100100110101000010000011011102121121212222122211211122112222222111111122211111211211212121212222212111111111111111111111111111111", "positions_angstrom": [[6.782, 2.084, 7.412], [9.478, 8.345, 10.494], [2.41, 1.189, 8.21], [6.141, 0.869, 5.173], [1.235, 6.246, 11.922], [6.708, 7.78, 6.441], [5.343, 7.376, 12.182], [0.045, 2.06, 10.803], [10.18, 5.058, 9.678], [6.542, 8.372, 11.727], [2.735, 3.017, 12.297], [4.824, 8.987, 5.293], [7.979, 6.825, 6.859], [5.103, 2.078, 11.884], [4.592, 6.11, 9.928], [0.864, 5.894, 10.394], [10.348, 5.186, 8.094], [2.459, 0.416, 9.638], [8.412, 7.359, 9.754], [9.706, 1.882, 7.815], [1.426, 1.284, 10.507], [7.945, 8.196, 12.579], [8.774, 5.798, 10.112], [5.014, 4.557, 7.609], [5.275, 0.696, 11.031], [10.426, 5.354, 6.479], [1.465, 5.712, 6.027], [1.336, 3.37, 13.014], [2.085, 9.378, 9.274], [2.702, 5.34, 8.305], [10.289, 3.511, 10.121], [10.083, 3.88, 5.922], [0.157, 2.411, 12.406], [9.359, 0.531, 8.649], [7.016, 2.098, 5.799], [4.957, 0.007, 5.901], [5.346, 5.989, 5.351], [6.513, 0.741, 8.269], [1.21, 9.049, 7.933], [5.143, 7.518, 5.961], [9.977, 2.309, 6.268], [6.945, 7.855, 10.229], [1.703, 0.382, 14.051], [1.012, 4.923, 12.812], [9.336, 6.486, 5.984], [7.905, 10.429, 8.288], [3.821, 0.297, 10.47], [2.366, 6.455, 7.178], [0.948, 1.643, 5.933], [5.99, 9.915, 11.744], [6.153, 1.14, 9.761], [7.331, 5.355, 7.048], [0.16, 7.296, 12.541], [8.602, 1.874, 5.459], [3.974, 3.597, 9.934], [1.222, 7.476, 7.723], [6.362, 3.542, 5.399], [3.753, 7.246, 6.824], [2.174, 0.802, 6.613], [4.348, 6.263, 11.551], [5.979, 4.816, 6.329], [10.334, 9.829, 8.208], [5.356, 10.391, 7.498], [4.13, 4.898, 8.926], [1.809, 9.721, 6.585], [2.807, 6.678, 11.924], [4.141, 3.358, 11.563], [3.577, 0.885, 5.793], [9.42, 1.032, 10.211], [4.666, 4.777, 12.16], [9.522, 8.379, 12.118], [8.545, 7.534, 8.179], [7.383, 5.051, 23.306], [2.083, 3.011, 17.123], [2.131, 6.17, 23.602], [0.458, 0.871, 16.134], [2.382, 3.649, 20.714], [9.133, 0.919, 23.603], [9.168, 1.201, 21.419], [7.381, 7.578, 23.113], [7.422, 6.426, 19.514], [3.881, 3.587, 24.702], [3.873, 2.33, 23.119], [5.632, 7.543, 25.065], [2.131, 0.922, 23.604], [1.422, 3.195, 14.646], [5.634, 6.169, 23.597], [3.881, 8.836, 24.7], [2.134, 4.736, 25.132], [0.341, 1.225, 19.461], [9.168, 6.445, 21.472], [0.378, 7.577, 23.116], [7.372, 7.814, 21.0], [9.141, -0.09, 19.713], [3.911, 2.388, 21.077], [5.635, 4.735, 25.126], [0.38, 2.328, 23.121], [3.914, 9.018, 19.316], [8.992, 1.47, 16.457], [5.633, 0.919, 23.602], [9.132, 2.292, 25.074], [2.129, 7.544, 25.072], [5.632, 9.983, 25.129], [2.133, 9.985, 25.13], [3.881, -0.196, 23.31], [7.381, 2.327, 23.118], [7.363, 1.153, 19.608], [9.094, 5.116, 19.948], [7.374, 2.555, 20.991], [0.377, 2.546, 20.962], [3.898, 7.715, 20.93], [9.004, 0.76, 14.63], [5.612, 8.92, 21.185], [0.382, 8.832, 24.701], [7.382, 8.832, 24.699], [9.133, 9.982, 25.13], [5.746, -0.344, 17.711], [0.161, 8.77, 15.366], [5.659, 6.4, 21.414], [5.675, -0.105, 19.725], [9.126, 8.972, 21.214], [7.383, -0.198, 23.312], [5.797, 5.203, 19.59], [4.024, 9.015, 17.164], [9.131, 7.54, 25.068], [0.373, 7.894, 20.954], [1.616, 5.372, 17.56], [7.384, 3.585, 24.698], [9.117, 3.707, 21.388], [9.131, 4.734, 25.128], [2.168, 8.93, 21.132], [0.383, 3.584, 24.705], [2.086, 1.194, 21.439], [5.631, 2.295, 25.07], [5.246, 4.227, 17.847], [0.383, -0.199, 23.311], [0.384, 5.049, 23.312], [2.131, 2.294, 25.075], [9.134, 6.168, 23.599], [3.873, 7.579, 23.116], [7.526, 3.941, 19.446], [3.881, 5.053, 23.311], [5.673, 1.196, 21.517], [2.005, 6.416, 21.349], [0.367, 9.209, 19.332], [5.855, 4.562, 15.12], [5.636, 3.376, 16.29], [2.62, 0.101, 17.671], [7.293, 8.748, 17.194], [0.25, 4.028, 19.533], [9.85, 3.369, 16.784], [0.223, 6.59, 19.3], [7.165, 2.419, 16.403], [3.782, 10.03, 15.526], [8.826, 7.757, 17.323], [0.91, 4.064, 16.301], [1.972, 5.265, 19.587], [0.09, -0.222, 14.479], [7.353, 9.301, 15.607], [4.291, 2.337, 15.743], [2.26, 7.938, 17.173], [0.32, 5.72, 15.662], [2.605, 1.072, 15.91], [5.8, 7.699, 17.186], [5.463, 3.678, 20.853], [10.069, 9.764, 12.741], [3.899, 6.137, 19.523], [0.492, 7.236, 17.084], [3.974, 1.125, 19.59], [7.414, 9.098, 19.379], [8.696, -0.017, 17.655], [2.091, -0.075, 19.64]]}, "run_times": ["melt and quench of 2 cells with the learned potential PET-MAD, 64 runs (172 atoms): 2,144 to 6,633 s each on 4 vCPUs (AMD EPYC, Intel Xeon).", "r²SCAN relaxation, 127 runs (172 atoms): 118 to 975 s each on 16 vCPUs (AMD EPYC, Intel Xeon).", "HSE06 single point, 4 runs (172 atoms): 532 to 841 s each on 16 vCPUs (AMD EPYC)."]}